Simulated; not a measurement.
{"material": "monolayer phosphorene on Ag(100)", "family": "contacts to monolayer semiconductors", "design": {"channel": "phosphorene", "contact": "Ag", "face": "(100)"}, "system": "monolayer phosphorene on Ag(100)", "channel": "phosphorene", "contact": "Ag", "contact_structure": "fcc", "contact_face": "(100)", "method": "One unstrained sheet on a slab of the contact, relaxed in r²SCAN+rVV10 by our DFT code, with 0.1 eV of Gaussian smearing, from a structure that the learned potential PET-MAD had chosen and relaxed. The free sheet's HSE06 band edges, with spin–orbit shifts from r²SCAN in VASP, are placed by the electrostatic potential at the sheet's innermost atoms. The values are the cells' weighted mean.", "check_against_measurements": {"summary": "Against published spectra of 18 monolayers on clean conductors (such as those of Bruix et al.), hole barriers were 0.20 eV off (root mean square, and 0.64 at worst), and the change from one channel to another 0.13 eV off, while three monolayer transistors' electron barriers (Xing et al. and Liu et al.) were 0.16 to 0.63 eV under the calculated ones. The change from one contact to another is much less sure: in those spectra it was 0.23 eV off, no better than predicting no change (0.20), and in devices, mostly of thicker flakes that were calculated as one sheet, it was 0.34 eV off against 0.42, a gain that rests on one laboratory's series, with only 5 of 14 large calculated changes measured at half their size or more. One more measured contact gave no result, as its relaxation didn't settle. A later comparison, with one spectrum each of MoSSe, WSSe, PtTe₂, phosphorene, arsenene and PbI₂ (such as that of Sakano et al.), was worse: their hole barriers were 0.38 eV off (0.73 for phosphorene), and a change of channel 0.41 eV, against 0.73 for predicting none. Beyond those, only the dichalcogenides of Mo and W, PtSe₂, InSe and GaSe were compared. The other properties, the metallic compounds and most of the other contacts weren't.", "properties": {"electron barrier": {"bar": "missed, with an error of 0.23 eV in a change of contact in spectra, against 0.20 for predicting no change, though it met the bar in devices and, over all the spectra, for a change of channel", "least_change_taken_as_resolved": "0.45 eV"}, "hole barrier": {"bar": "missed, with an error of 0.23 eV in a change of contact in spectra, against 0.20 for predicting no change, though it met the bar in devices and, over all the spectra, for a change of channel", "least_change_taken_as_resolved": "0.45 eV"}}, "failed": {"a barrier's change between two contacts, against spectra": "an error in a change of 0.23 eV, against a bar of 0.40 and 0.20 for predicting no change, though it beat that against devices"}}, "limits": "This is an ideal, clean and static contact to an undoped sheet, unlike a metal that is evaporated straight onto one. The free sheet's edges are moved rigidly, which leaves out the contact's screening of the gap and the mixing of their states. Barriers read from transistors can be far lower. Only pure Fe, Co and Ni have spin, and no charge density wave is looked for, though a contact's free top layer can relax into one. The sheet can shift one thin slab's work function by up to about 0.3 eV.", "caution": "Some of these results are doubtful; see the notes after them.", "definitions": "The electron barrier is the sheet's conduction edge less the Fermi level, and the hole barrier the Fermi level less its valence edge. The spacing is between the two facing planes of atoms. The work of separation parts the two without letting either relax.", "free_sheet": {"structure": "black phosphorus", "lattice_A": [3.287, 4.587], "ionisation_energy_eV": 5.432, "electron_affinity_eV": 3.915}, "values": {"electron_barrier_eV": 0.342, "hole_barrier_eV": 1.175, "work_function_of_slab_underside_eV": 4.299, "vacuum_level_change_on_adding_sheet_eV": 0.186, "rigid_work_of_separation_J_per_m2": 0.945, "spacing_between_outer_planes_A": 2.569}, "cells": [{"contact_thickness": "5 planes", "contact_strains": [0.0293, -0.0385], "area_A2": 90.45, "weight": 0.5, "values": {"electron_barrier_eV": 0.342, "hole_barrier_eV": 1.175, "work_function_of_slab_underside_eV": 4.292, "vacuum_level_change_on_adding_sheet_eV": 0.192, "rigid_work_of_separation_J_per_m2": 0.944, "spacing_between_outer_planes_A": 2.571}, "largest_force_eV_per_A": 0.026, "structure_from_learned_potential": {"cell_A": [[-6.573, 0.0, 0.0], [-3.287, -13.76, 0.0], [0.0, 0.0, 26.991]], "symbols": ["P", "P", "P", "P", "P", "P", "P", "P", "P", "P", "P", "P", "P", "P", "P", "P", "P", "P", "P", "P", "P", "P", "P", "P", "Ag", "Ag", "Ag", "Ag", "Ag", "Ag", "Ag", "Ag", "Ag", "Ag", "Ag", "Ag", "Ag", "Ag", "Ag", "Ag", "Ag", "Ag", "Ag", "Ag", "Ag", "Ag", "Ag", "Ag", "Ag", "Ag", "Ag", "Ag", "Ag", "Ag", "Ag", "Ag", "Ag", "Ag", "Ag", "Ag", "Ag", "Ag", "Ag", "Ag", "Ag", "Ag", "Ag", "Ag", "Ag", "Ag", "Ag", "Ag", "Ag", "Ag", "Ag", "Ag", "Ag", "Ag", "Ag"], "positions_A": [[-15.091, -21.123, 19.893], [-13.472, -19.654, 19.877], [-13.456, -18.827, 17.741], [-15.09, -17.344, 17.746], [-15.054, -16.51, 19.867], [-13.383, -15.088, 19.874], [-13.351, -14.199, 17.776], [-14.994, -12.711, 17.818], [-11.825, -21.093, 19.912], [-10.153, -19.672, 19.886], [-10.141, -18.87, 17.758], [-11.774, -17.39, 17.737], [-11.743, -16.529, 19.863], [-10.118, -15.064, 19.86], [-10.094, -14.146, 17.757], [-11.742, -12.675, 17.839], [-11.787, -11.929, 19.986], [-10.121, -10.5, 19.991], [-10.162, -9.736, 17.853], [-11.817, -8.267, 17.772], [-8.469, -11.956, 19.986], [-6.862, -10.47, 19.985], [-6.914, -9.704, 17.824], [-8.559, -8.213, 17.806], [-5.369, -2.558, 15.368], [-2.776, -1.237, 15.354], [-0.031, -0.068, 15.214], [-6.852, -6.191, 15.373], [-4.145, -5.074, 15.224], [-1.513, -3.675, 15.216], [-8.345, -10.017, 15.263], [-5.641, -8.702, 15.219], [-2.879, -7.501, 15.36], [-7.225, -12.493, 15.267], [-4.499, -11.275, 15.407], [-0.747, -1.876, 13.233], [-4.631, -0.625, 13.233], [-5.229, -13.134, 13.233], [-2.241, -5.629, 13.233], [-6.125, -4.378, 13.233], [-3.436, -3.127, 13.233], [-3.735, -9.382, 13.233], [-7.619, -8.131, 13.233], [-4.93, -6.88, 13.233], [-9.113, -11.883, 13.233], [-6.424, -10.632, 13.233], [-2.689, -1.251, 11.136], [0.0, 0.0, 11.136], [-7.171, -12.509, 11.136], [-4.183, -5.004, 11.136], [-1.494, -3.753, 11.136], [-5.378, -2.502, 11.136], [-5.677, -8.756, 11.136], [-2.988, -7.505, 11.136], [-6.872, -6.254, 11.136], [-4.482, -11.258, 11.136], [-8.366, -10.007, 11.136], [-4.631, -0.625, 9.041], [-5.229, -13.134, 9.041], [-9.113, -11.883, 9.041], [-6.125, -4.378, 9.041], [-3.436, -3.127, 9.041], [-0.747, -1.876, 9.041], [-7.619, -8.131, 9.041], [-4.93, -6.88, 9.041], [-2.241, -5.629, 9.041], [-6.424, -10.632, 9.041], [-3.735, -9.382, 9.041], [0.0, 0.0, 7.0], [-7.171, -12.509, 7.0], [-4.482, -11.258, 7.0], [-1.494, -3.753, 7.0], [-5.378, -2.502, 7.0], [-2.689, -1.251, 7.0], [-2.988, -7.505, 7.0], [-6.872, -6.254, 7.0], [-4.183, -5.004, 7.0], [-8.366, -10.007, 7.0], [-5.677, -8.756, 7.0]]}, "structure_after_dft": {"cell_A": [[-6.573, 0.0, 0.0], [-3.287, -13.76, 0.0], [0.0, 0.0, 26.991]], "symbols": ["P", "P", "P", "P", "P", "P", "P", "P", "P", "P", "P", "P", "P", "P", "P", "P", "P", "P", "P", "P", "P", "P", "P", "P", "Ag", "Ag", "Ag", "Ag", "Ag", "Ag", "Ag", "Ag", "Ag", "Ag", "Ag", "Ag", "Ag", "Ag", "Ag", "Ag", "Ag", "Ag", "Ag", "Ag", "Ag", "Ag", "Ag", "Ag", "Ag", "Ag", "Ag", "Ag", "Ag", "Ag", "Ag", "Ag", "Ag", "Ag", "Ag", "Ag", "Ag", "Ag", "Ag", "Ag", "Ag", "Ag", "Ag", "Ag", "Ag", "Ag", "Ag", "Ag", "Ag", "Ag", "Ag", "Ag", "Ag", "Ag", "Ag"], "positions_A": [[-15.079, -21.124, 19.931], [-13.458, -19.642, 19.914], [-13.445, -18.843, 17.741], [-15.083, -17.344, 17.721], [-15.057, -16.507, 19.862], [-13.387, -15.071, 19.876], [-13.354, -14.146, 17.77], [-15.0, -12.651, 17.871], [-11.813, -21.097, 19.932], [-10.143, -19.66, 19.906], [-10.135, -18.884, 17.744], [-11.774, -17.384, 17.72], [-11.744, -16.527, 19.867], [-10.121, -15.045, 19.876], [-10.096, -14.1, 17.762], [-11.747, -12.611, 17.887], [-11.785, -11.931, 20.078], [-10.116, -10.486, 20.091], [-10.15, -9.774, 17.916], [-11.804, -8.286, 17.801], [-8.471, -11.954, 20.088], [-6.855, -10.462, 20.1], [-6.899, -9.734, 17.897], [-8.548, -8.239, 17.818], [-5.374, -2.564, 15.282], [-2.767, -1.223, 15.28], [-0.029, -0.053, 15.182], [-6.853, -6.186, 15.286], [-4.136, -5.059, 15.174], [-1.522, -3.687, 15.166], [-8.34, -10.009, 15.215], [-5.644, -8.717, 15.197], [-2.903, -7.519, 15.271], [-7.225, -12.498, 15.21], [-4.494, -11.273, 15.3], [-0.747, -1.876, 13.193], [-4.631, -0.625, 13.193], [-5.229, -13.134, 13.193], [-2.241, -5.629, 13.193], [-6.125, -4.378, 13.193], [-3.436, -3.127, 13.193], [-3.735, -9.382, 13.193], [-7.619, -8.131, 13.193], [-4.93, -6.88, 13.193], [-9.113, -11.883, 13.193], [-6.424, -10.632, 13.193], [-2.689, -1.251, 11.125], [0.0, 0.0, 11.125], [-7.171, -12.509, 11.125], [-4.183, -5.004, 11.125], [-1.494, -3.753, 11.125], [-5.378, -2.502, 11.125], [-5.677, -8.756, 11.125], [-2.988, -7.505, 11.125], [-6.872, -6.254, 11.125], [-4.482, -11.258, 11.125], [-8.366, -10.007, 11.125], [-4.631, -0.625, 9.062], [-5.229, -13.134, 9.062], [-9.113, -11.883, 9.062], [-6.125, -4.378, 9.062], [-3.436, -3.127, 9.062], [-0.747, -1.876, 9.062], [-7.619, -8.131, 9.062], [-4.93, -6.88, 9.062], [-2.241, -5.629, 9.062], [-6.424, -10.632, 9.062], [-3.735, -9.382, 9.062], [0.0, 0.0, 7.047], [-7.171, -12.509, 7.047], [-4.482, -11.258, 7.047], [-1.494, -3.753, 7.047], [-5.378, -2.502, 7.047], [-2.689, -1.251, 7.047], [-2.988, -7.505, 7.047], [-6.872, -6.254, 7.047], [-4.183, -5.004, 7.047], [-8.366, -10.007, 7.047], [-5.677, -8.756, 7.047]]}}, {"contact_thickness": "6 planes", "contact_strains": [0.0293, -0.0385], "area_A2": 90.45, "weight": 0.5, "values": {"electron_barrier_eV": 0.343, "hole_barrier_eV": 1.174, "work_function_of_slab_underside_eV": 4.305, "vacuum_level_change_on_adding_sheet_eV": 0.18, "rigid_work_of_separation_J_per_m2": 0.946, "spacing_between_outer_planes_A": 2.567}, "largest_force_eV_per_A": 0.021, "structure_from_learned_potential": {"cell_A": [[-6.573, 0.0, 0.0], [-3.287, -13.76, 0.0], [0.0, 0.0, 29.087]], "symbols": ["P", "P", "P", "P", "P", "P", "P", "P", "P", "P", "P", "P", "P", "P", "P", "P", "P", "P", "P", "P", "P", "P", "P", "P", "Ag", "Ag", "Ag", "Ag", "Ag", "Ag", "Ag", "Ag", "Ag", "Ag", "Ag", "Ag", "Ag", "Ag", "Ag", "Ag", "Ag", "Ag", "Ag", "Ag", "Ag", "Ag", "Ag", "Ag", "Ag", "Ag", "Ag", "Ag", "Ag", "Ag", "Ag", "Ag", "Ag", "Ag", "Ag", "Ag", "Ag", "Ag", "Ag", "Ag", "Ag", "Ag", "Ag", "Ag", "Ag", "Ag", "Ag", "Ag", "Ag", "Ag", "Ag", "Ag", "Ag", "Ag", "Ag", "Ag", "Ag", "Ag", "Ag", "Ag", "Ag", "Ag", "Ag", "Ag", "Ag", "Ag"], "positions_A": [[-7.39, -9.876, 21.99], [-5.717, -8.456, 21.955], [-5.7, -7.645, 19.832], [-7.333, -6.164, 19.824], [-7.306, -5.317, 21.956], [-5.68, -3.854, 21.963], [-5.661, -2.934, 19.858], [-7.312, -1.466, 19.943], [-4.082, -9.906, 21.967], [-2.462, -8.437, 21.952], [-2.441, -7.602, 19.821], [-4.076, -6.118, 19.836], [-4.043, -5.302, 21.964], [-2.375, -3.876, 21.97], [-2.347, -2.987, 19.873], [-3.99, -1.498, 19.918], [-4.038, -0.74, 22.085], [-2.432, 0.747, 22.079], [-2.485, 1.503, 19.915], [-4.13, 2.995, 19.889], [-0.785, -0.715, 22.087], [0.882, 0.714, 22.078], [0.842, 1.469, 19.936], [-0.813, 2.937, 19.854], [-5.412, -2.569, 17.304], [-2.737, -1.237, 17.359], [-0.006, -0.01, 17.492], [-6.896, -6.179, 17.305], [-4.183, -5.064, 17.456], [-1.587, -3.744, 17.439], [-8.256, -10.005, 17.449], [-5.662, -8.694, 17.449], [-2.954, -7.579, 17.305], [-7.141, -12.521, 17.352], [-4.443, -11.199, 17.305], [-0.747, -1.876, 15.32], [-4.631, -0.625, 15.32], [-5.229, -13.134, 15.32], [-2.241, -5.629, 15.32], [-6.125, -4.378, 15.32], [-3.436, -3.127, 15.32], [-3.735, -9.382, 15.32], [-7.619, -8.131, 15.32], [-4.93, -6.88, 15.32], [-9.113, -11.883, 15.32], [-6.424, -10.632, 15.32], [-2.689, -1.251, 13.228], [0.0, 0.0, 13.228], [-7.171, -12.509, 13.228], [-4.183, -5.004, 13.228], [-1.494, -3.753, 13.228], [-5.378, -2.502, 13.228], [-5.677, -8.756, 13.228], [-2.988, -7.505, 13.228], [-6.872, -6.254, 13.228], [-4.482, -11.258, 13.228], [-8.366, -10.007, 13.228], [-4.631, -0.625, 11.138], [-5.229, -13.134, 11.138], [-9.113, -11.883, 11.138], [-6.125, -4.378, 11.138], [-3.436, -3.127, 11.138], [-0.747, -1.876, 11.138], [-7.619, -8.131, 11.138], [-4.93, -6.88, 11.138], [-2.241, -5.629, 11.138], [-6.424, -10.632, 11.138], [-3.735, -9.382, 11.138], [0.0, 0.0, 9.044], [-7.171, -12.509, 9.044], [-4.482, -11.258, 9.044], [-1.494, -3.753, 9.044], [-5.378, -2.502, 9.044], [-2.689, -1.251, 9.044], [-2.988, -7.505, 9.044], [-6.872, -6.254, 9.044], [-4.183, -5.004, 9.044], [-8.366, -10.007, 9.044], [-5.677, -8.756, 9.044], [-5.229, -13.134, 7.0], [-9.113, -11.883, 7.0], [-6.424, -10.632, 7.0], [-3.436, -3.127, 7.0], [-0.747, -1.876, 7.0], [-4.631, -0.625, 7.0], [-4.93, -6.88, 7.0], [-2.241, -5.629, 7.0], [-6.125, -4.378, 7.0], [-3.735, -9.382, 7.0], [-7.619, -8.131, 7.0]]}, "structure_after_dft": {"cell_A": [[-6.573, 0.0, 0.0], [-3.287, -13.76, 0.0], [0.0, 0.0, 29.087]], "symbols": ["P", "P", "P", "P", "P", "P", "P", "P", "P", "P", "P", "P", "P", "P", "P", "P", "P", "P", "P", "P", "P", "P", "P", "P", "Ag", "Ag", "Ag", "Ag", "Ag", "Ag", "Ag", "Ag", "Ag", "Ag", "Ag", "Ag", "Ag", "Ag", "Ag", "Ag", "Ag", "Ag", "Ag", "Ag", "Ag", "Ag", "Ag", "Ag", "Ag", "Ag", "Ag", "Ag", "Ag", "Ag", "Ag", "Ag", "Ag", "Ag", "Ag", "Ag", "Ag", "Ag", "Ag", "Ag", "Ag", "Ag", "Ag", "Ag", "Ag", "Ag", "Ag", "Ag", "Ag", "Ag", "Ag", "Ag", "Ag", "Ag", "Ag", "Ag", "Ag", "Ag", "Ag", "Ag", "Ag", "Ag", "Ag", "Ag", "Ag", "Ag"], "positions_A": [[-7.375, -9.879, 22.006], [-5.709, -8.439, 21.982], [-5.695, -7.647, 19.827], [-7.331, -6.146, 19.818], [-7.308, -5.311, 21.974], [-5.682, -3.833, 21.986], [-5.665, -2.918, 19.854], [-7.313, -1.425, 19.956], [-4.07, -9.901, 22.003], [-2.446, -8.423, 21.991], [-2.43, -7.608, 19.825], [-4.067, -6.108, 19.821], [-4.045, -5.295, 21.969], [-2.379, -3.855, 21.984], [-2.35, -2.961, 19.866], [-3.995, -1.463, 19.932], [-4.038, -0.734, 22.131], [-2.422, 0.755, 22.139], [-2.465, 1.495, 19.945], [-4.112, 2.993, 19.885], [-0.777, -0.713, 22.128], [0.889, 0.733, 22.131], [0.854, 1.457, 19.965], [-0.796, 2.951, 19.866], [-5.408, -2.55, 17.262], [-2.738, -1.244, 17.291], [-0.005, -0.008, 17.382], [-6.904, -6.198, 17.251], [-4.185, -5.066, 17.369], [-1.569, -3.731, 17.354], [-8.288, -10.021, 17.354], [-5.664, -8.692, 17.368], [-2.947, -7.558, 17.254], [-7.136, -12.51, 17.291], [-4.45, -11.217, 17.268], [-0.747, -1.876, 15.271], [-4.631, -0.625, 15.271], [-5.229, -13.134, 15.271], [-2.241, -5.629, 15.271], [-6.125, -4.378, 15.271], [-3.436, -3.127, 15.271], [-3.735, -9.382, 15.271], [-7.619, -8.131, 15.271], [-4.93, -6.88, 15.271], [-9.113, -11.883, 15.271], [-6.424, -10.632, 15.271], [-2.689, -1.251, 13.208], [0.0, 0.0, 13.208], [-7.171, -12.509, 13.208], [-4.183, -5.004, 13.208], [-1.494, -3.753, 13.208], [-5.378, -2.502, 13.208], [-5.677, -8.756, 13.208], [-2.988, -7.505, 13.208], [-6.872, -6.254, 13.208], [-4.482, -11.258, 13.208], [-8.366, -10.007, 13.208], [-4.631, -0.625, 11.149], [-5.229, -13.134, 11.149], [-9.113, -11.883, 11.149], [-6.125, -4.378, 11.149], [-3.436, -3.127, 11.149], [-0.747, -1.876, 11.149], [-7.619, -8.131, 11.149], [-4.93, -6.88, 11.149], [-2.241, -5.629, 11.149], [-6.424, -10.632, 11.149], [-3.735, -9.382, 11.149], [0.0, 0.0, 9.088], [-7.171, -12.509, 9.088], [-4.482, -11.258, 9.088], [-1.494, -3.753, 9.088], [-5.378, -2.502, 9.088], [-2.689, -1.251, 9.088], [-2.988, -7.505, 9.088], [-6.872, -6.254, 9.088], [-4.183, -5.004, 9.088], [-8.366, -10.007, 9.088], [-5.677, -8.756, 9.088], [-5.229, -13.134, 7.068], [-9.113, -11.883, 7.068], [-6.424, -10.632, 7.068], [-3.436, -3.127, 7.068], [-0.747, -1.876, 7.068], [-4.631, -0.625, 7.068], [-4.93, -6.88, 7.068], [-2.241, -5.629, 7.068], [-6.125, -4.378, 7.068], [-3.735, -9.382, 7.068], [-7.619, -8.131, 7.068]]}}], "notes_on_the_results": {"known_limit": "For monolayer phosphorene on Ag(100), the barriers depend on where in the sheet its HSE06 edges are lined up. If r²SCAN+rVV10's potential is read at the face that is away from the contact, in place of the innermost atoms, the electron barrier is about 0.12 eV higher, and the hole barrier as much lower, which is 8% of the sheet's gap. Which reading is the better is untested here, so that is an uncertainty, and not a correction. Both come from the same runs of our DFT code, and differ because the contact doesn't shift the potential evenly through the sheet.", "notes": ["in the slab's own method the sheet's conduction edge lies at +0.08 eV from the Fermi level, so with 0.1 eV of smearing electrons enter that band and hold the Fermi level there; the electron barrier uses HSE06's edge with its spin–orbit shift, which lies at +0.26 eV from that one", "some of the sheet's atoms lie about a bond's length from the contact's, so mixed states may lie in its gap"]}, "run_times": ["starting structure from the learned potential PET-MAD, 2 runs (79 to 90 atoms): 58 to 60 s each on 16 vCPUs (AMD EPYC).", "r²SCAN+rVV10 relaxation in our DFT code, 2 runs (79 to 90 atoms): 623 to 944 s each on 16 vCPUs (AMD EPYC).", "r²SCAN+rVV10 single point in our DFT code, 2 runs (79 to 90 atoms): 87 to 169 s each on 60 vCPUs (AMD EPYC).", "r²SCAN+rVV10 single points on the whole and its two parts in our DFT code, 2 runs (79 to 90 atoms): 310 to 397 s each on 16 vCPUs (Intel Xeon)."]}